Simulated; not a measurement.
{"step": "CCHO* → CCO* + H*", "face": "Mo(321)", "about": "Part of a network of reactions for the thermal atomic layer deposition of Mo on itself. The slab was cut from the crystal at rev-vdW-DF2's lattice (a = 3.149 Å), and is 8.2 Å thick, with its lowest 45% of atoms held. It has narrow (110) terraces, between close-packed steps. In rev-vdW-DF2's tests of this slab with Cl, CO and an adatom, a finer k-mesh than the energies' moved an energy of adsorption by up to 0.02 eV (0.9%), a wider cell (where the site was the same) by 0.010 eV (0.5%), and more held layers by 0.007 eV (0.4%), where the percentages are of those energies' mean size.", "method": "Plane-wave PAW DFT in our DFT code. rev-vdW-DF2 made the structures and vibrations, from starts that learned potentials proposed, and r²SCAN+rVV10, optB88-vdW and RPBE are single points on those structures. optB88-vdW is close kin to rev-vdW-DF2, so their agreement shows little, and RPBE has no dispersion, so it binds large fragments too weakly. A star marks what is adsorbed. Each fragment is alone in its cell on a clean face, where a film that grows is crowded and rough. Energies are electronic, with no zero-point energy unless they say so. The slab is Mo66, with its lowest 30 atoms held, in a cell of 1.11 nm² by 25 Å, with a dipole correction. Its k-mesh is 2×2 shifted for structures and 3×3 for energies, which are extrapolated from a Gaussian smearing of 0.2 eV. Each energy had a search for lower electronic states. rev-vdW-DF2's also tested for a magnet, and the other methods have spin only where it found one. Wavenumbers are with the slab held still, so by the reduced mass the stretch of a bond to one of its atoms is too low, by up to about half where that atom is much the lighter. Reactants and products are each at their lowest found, and apart, from runs that aren't among those timed here. Atoms count as bonded within 1.22 times the sum of their covalent radii plus 0.1 Å, and hollows of different stacking aren't told apart.", "search": "The learned potential PET-MAD began 18 scans and 40 guesses with the bonds half made, and refined the lowest, which it also tried at 24 other places. Another learned potential climbed from 32 copies of the lowest tops. DFT tried 2 of the lowest paths, and a lower one may exist. Moves between sites and conformers are taken to be faster than the step. One calculator jumped between all these structures, which is the likely cause of any warning on its trajectory's energy.", "known_errors": ["Against 15 barriers of small molecules on Ru, Rh, Ir and NiAl, derived from measurements (three are those of functionals that match molecular beams, one of them RPBE), the mean absolute error was 0.41 eV (46% of the mean size) in rev-vdW-DF2, 0.50 (55%) in r²SCAN+rVV10, 0.35 (39%) in optB88-vdW and 0.16 (18%) in RPBE. On average rev-vdW-DF2 put the 7 from the gas 0.56 eV (77%) too low, the 5 splittings on the surface 0.29 eV (31%) too low and the 3 recombinations 0.28 eV (22%) too high. In rev-vdW-DF2, 29 differences between them of over 0.2 eV (0.87 on average) were 58% off, and 86% had the right sign. So rev-vdW-DF2 missed our pass mark (0.2 eV and 25%, with differences under 50% off and 85% right in sign). RPBE met it. Trends between faces are barely tested. No measured case had a halogen, a precursor or a large ligand, or was on Mo or a silicide.", "A random 162 steps were searched again on PET-MAD alone, about three times as hard and from another seed. In rev-vdW-DF2 its top was over 0.1 eV lower (about 14% of a typical barrier) in 24, and that much higher in 11. Only 10 of the lower ones were converged saddles that lead to the products, and those were at most 0.5 eV lower.", "As a test of the program alone, VASP made r²SCAN+rVV10 single points on the same structures for 1099 steps of smaller fragments without spin. Its barriers differed from our DFT code's by a mean 0.004 eV (0.6% of their mean size), and by at most 0.03."], "outcome": "The top is a saddle that was converged on DFT's forces, with a negative curvature along its mode. DFT relaxations from its two sides gave the structures before and after it. Those could stop at 0.05 eV/Å, so either may be a shelf and no true minimum.", "top_above_the_reactants_eV": {"rev-vdW-DF2": 0.84, "r²SCAN+rVV10": 0.86, "optB88-vdW": 0.9, "RPBE": 0.84, "range": "0.06 eV, 7% of their mean size (0.06 eV without RPBE)"}, "reaction_energy_eV": {"rev-vdW-DF2": -0.05, "r²SCAN+rVV10": -0.11, "optB88-vdW": -0.05, "RPBE": -0.1, "range": "0.06 eV, of values near zero (0.06 eV without RPBE)", "signs": "agree"}, "rates": {"about": "By transition-state theory, at kT/h over the highest in free energy of the top and the two sides, with no tunnelling, diffusion or count of equivalent paths. Where two fragments meet, a constant is per site, and is to be multiplied by both coverages. The adsorbate's atoms vibrate harmonically on a rigid slab, with imaginary modes and those under 50 cm⁻¹ raised to that, which understates the entropy of what is loosely bound.", "°C": [200, 300, 400], "forward": {"rev-vdW-DF2_zero_point_change_to_the_top_eV": -0.17, "rev-vdW-DF2_prefactor_over_the_top_at_300_°C_per_s": "1.3e+13", "log10_rate_constant_per_s": {"rev-vdW-DF2": [5.9, 7.2, 8.1], "r²SCAN+rVV10": [5.7, 7.0, 8.0], "optB88-vdW": [5.3, 6.7, 7.7], "RPBE": [5.9, 7.3, 8.2], "range": [0.6, 0.6, 0.5], "range_without_RPBE": [0.6, 0.5, 0.4]}}, "backward": {"rev-vdW-DF2_zero_point_change_to_the_top_eV": -0.03, "rev-vdW-DF2_prefactor_over_the_top_at_300_°C_per_s": "6.6e+12", "log10_rate_constant_per_s": {"rev-vdW-DF2": [3.5, 5.2, 6.4], "r²SCAN+rVV10": [2.7, 4.5, 5.8], "optB88-vdW": [3.0, 4.7, 6.0], "RPBE": [3.1, 4.9, 6.1], "range": [0.8, 0.7, 0.6], "range_without_RPBE": [0.8, 0.7, 0.6]}}}, "in_rev-vdW-DF2": {"apart": {"CCHO*": "C to 4 Mo; C to 3 Mo; O to 2 Mo", "CCO*": "C to 3 Mo (×2); O to 2 Mo", "H*": "H to 2 Mo"}, "along_the_path": {"before": {"eV_against_the_top_on_the_structures_mesh": -0.44, "parting_C2–H3_Å": 1.15, "bonded": "C to 3 Mo (×2); H to 1 Mo; O to 1 Mo"}, "top": {"eV_against_the_top_on_the_structures_mesh": 0.0, "parting_C2–H3_Å": 1.58, "bonded": "C to 3 Mo (×2); H to 1 Mo; O to 2 Mo"}, "after": {"eV_against_the_top_on_the_structures_mesh": -0.9, "parting_C2–H3_Å": 3.17, "bonded": "C to 3 Mo (×2); H to 2 Mo; O to 2 Mo"}}, "at_the_top": {"bonds_to_the_slab_Å": {"C1–Mo(s)": [2.1, 2.15, 2.19], "C2–Mo(s)": [2.13, 2.31, 2.62], "H3–Mo(s)": [1.83], "O4–Mo(s)": [2.08, 2.44]}, "own_bonds_Å": {"C1–C2": 1.41, "C2–O4": 1.36}, "bader_charge_e": -1.77, "bader_charges_e": {"C1": -0.77, "C2": 0.2, "H3": -0.16, "O4": -1.05}, "work_function_eV": {"clean": 4.45, "with_it": 4.66}, "d_band_centre_of_the_bonded_atoms_when_clean_eV": -0.19, "largest_move_of_a_slab_atom_Å": 0.2, "wavenumbers_cm-1": "913i 154 295 313 369 435 505 578 664 906 1255 1537", "structure_Å": "C1 0.00 0.00 0.34; C2 -0.71 -1.15 0.74; H3 0.34 -2.32 0.83; O4 -1.76 -1.36 1.57; Mo(s) -1.11 -0.57 -1.46; Mo(s) 1.83 -0.01 -0.69; Mo(s) -0.16 1.92 -0.62; Mo(s) -3.26 -1.29 0.13; Mo(s) -1.10 -3.13 0.04"}}, "run_times": ["a search for a fragment's poses with the learned potential PET-MAD (70 atoms): 482 s on 16 vCPUs (Intel Xeon).", "a search for a step's saddles with the learned potential PET-MAD (70 atoms): 379 s on 16 vCPUs (AMD EPYC).", "rev-vdW-DF2 search for a saddle and its ends in our DFT code, with the learned potential PET-MAD choosing the steps (70 atoms): 983 s on 16 vCPUs (AMD EPYC).", "rev-vdW-DF2 relaxation of a slab in our DFT code (66 atoms): 29 s on 16 vCPUs (AMD EPYC).", "rev-vdW-DF2 single point on a slab in our DFT code, with a search for lower electronic states, 3 runs (66 to 70 atoms): 16 to 319 s each on 16 vCPUs (AMD EPYC).", "r²SCAN+rVV10 single point on a slab in our DFT code, with a search for lower electronic states, 2 runs (66 to 70 atoms): 117 to 324 s each on 16 vCPUs (AMD EPYC, Intel Xeon).", "optB88-vdW single point on a slab in our DFT code, with a search for lower electronic states, 2 runs (66 to 70 atoms): 36 to 58 s each on 16 vCPUs (AMD EPYC).", "RPBE single point on a slab in our DFT code, with a search for lower electronic states, 2 runs (66 to 70 atoms): 34 to 161 s each on 16 vCPUs (AMD EPYC, Intel Xeon).", "searches for saddles and their ends with a learned potential, and not DFT (70 atoms): 35 s on one shared H100.", "rev-vdW-DF2 force constants of an adsorbate by finite differences in our DFT code (70 atoms): 380 s on 16 vCPUs (AMD EPYC)."]}